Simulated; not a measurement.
{"formula": "Mg3Al8", "space_group": "C2/m", "property": "electric field gradients and quadrupole couplings", "method": {"name": "r²SCAN", "program": "dft", "known_error": "In our tests on 74 crystals, 83 quadrupole couplings of various elements lay typically 10% from the measured ones, and within 25% four times in five, though small ones can be far off."}, "notes": ["The gradients are for atoms at rest. Vzz is the tensor's principal value of largest size. A coupling is the size of eQVzz/h, for the isotope's tabulated quadrupole moment Q (Stone, IAEA, INDC(NDS)-0833, 2021). A site's number counts its element's sites in the structure's order."], "caution": "Some of these results are doubtful; see the notes after them.", "values": {"sites": {"Mg1": {"Vzz_1e21_V_per_m2": -0.21, "asymmetry": 0.32, "isotope": "25Mg", "quadrupole_coupling_size_MHz": 1.03, "highest_NQR_line_MHz": 0.302}, "Mg2": {"Vzz_1e21_V_per_m2": -0.17, "asymmetry": 0.75, "isotope": "25Mg", "quadrupole_coupling_size_MHz": 0.833, "highest_NQR_line_MHz": 0.23}, "Al1": {"Vzz_1e21_V_per_m2": 0.34, "asymmetry": 0.67, "Vzz_axis": "along c", "isotope": "27Al", "quadrupole_coupling_size_MHz": 1.21, "highest_NQR_line_MHz": 0.339}, "Al2": {"Vzz_1e21_V_per_m2": -0.1, "asymmetry": 0.93, "Vzz_axis": "at 81° to its shortest bond (to Al)", "isotope": "27Al", "quadrupole_coupling_size_MHz": 0.337, "highest_NQR_line_MHz": 0.09}, "Al3": {"Vzz_1e21_V_per_m2": 0.42, "asymmetry": 0.53, "Vzz_axis": "at 47° to its shortest bond (to Al)", "isotope": "27Al", "quadrupole_coupling_size_MHz": 1.49, "highest_NQR_line_MHz": 0.425}, "Al4": {"Vzz_1e21_V_per_m2": 0.81, "asymmetry": 0.34, "Vzz_axis": "at 87° to its shortest bond (to Mg)", "isotope": "27Al", "quadrupole_coupling_size_MHz": 2.87, "highest_NQR_line_MHz": 0.841}}}, "structure": {"cell": {"a": 9.272, "b": 4.102, "c": 10.466, "beta": 104.72}, "sites": [["Mg", "2a", 0, 0, 0], ["Mg", "4i", 0.0905, 0, 0.6402], ["Al", "4i", 0.1825, 0, 0.2731], ["Al", "4i", 0.2734, 0, 0.9114], ["Al", "4i", 0.3603, 0, 0.5465], ["Al", "4i", 0.4555, 0, 0.1809]], "relaxed_in": "r²SCAN", "starting_structure": "a calculated one from the Alexandria database"}, "ground_state": {"method": "r²SCAN", "program": "dft", "energy_above_hull_meV_per_atom": 35, "magnetic_order": "none"}, "notes_on_the_results": {"notes": ["At Al1, a coarser mesh of k-points changes the gradient by 8%.", "At Al2, a coarser mesh of k-points changes the gradient by 34%.", "At Al3, a coarser mesh of k-points changes the gradient by 7%.", "By Löwdin's projections, Al1's p orbital along the axis of Vzz holds 0.75 electrons, and the two across it 0.80 each on average; Al3's p orbital along the axis of Vzz holds 0.77 electrons, and the two across it 0.84 each on average; Al4's p orbital along the axis of Vzz holds 0.67 electrons, and the two across it 0.84 each on average. These counts move charge from anions to cations, so they compare only between sites with like neighbours, and to about 0.03 electron. In our tests an imbalance of under 0.2 electron followed the gradient poorly.", "At Mg1 and Mg2, a coarser mesh of k-points may change the gradient by up to a quarter, or by 0.04 × 10²¹ V/m² where it is small.", "Where the asymmetry is near 1, Vzz's sign and axis say little."]}, "run_times": {"this_property": ["r²SCAN single point with electric field gradients, 2 runs (11 atoms): 7 s (540 k-points) and 12 s (960 k-points) on 16 vCPUs (AMD EPYC).", "r²SCAN single point (11 atoms, 540 k-points): 9 s on 16 vCPUs (AMD EPYC).", "Together these used 7.5 vCPU-minutes."]}}